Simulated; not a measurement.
{"formula": "HfO2", "space_group": "P2_1/c", "property": "a dopant's or impurity's charge states, levels and formation energy", "of": {"defect": "Ag on Hf's site"}, "series": ["Guests on Hf's site in HfO2 (P2_1/c)", "Ag on Hf's site in different crystals"], "results": {"r²SCAN": {"method": {"name": "r²SCAN supercell at one k-point, searched from several starting structures in PBEsol, corrected for its size, and set against HSE06's band edges, with the energies of the states that are stable or nearly so from a larger supercell of 144 atoms", "program": "VASP 6.6.1 for the supercells and the alignment of the band edges, and our DFT code for the host's permittivities, gap in HSE06 and competing phases, with our own scripts for the search, the relaxations and the size correction", "known_error": "As it's run here, against 33 measured levels of 4d and 5d metals on a site (21 in Si or Ge), this method was 0.18 eV off on average, or 14% of the gap (35% at worst), and mostly too high, where guessing mid-gap is 26% off. Any that it didn't find in the gap (5) count as at its edge. That passed our mark. The tests of the method as it's run here weren't blind: the calculation, and our rules for which values count, were refined after results on those cases had been seen, though nothing was fitted to them. Formation energies were checked only for 8 interstitial 3d metals in Si, and were 0.43 eV (16%) from measured ones on average, and mostly too low.", "formation_energies": "They are VASP's, all lowered by 0.12 eV, which is our DFT code's difference from it on single points at a charge of −2, each with its own elements. That is because VASP's PAW files here are lighter. At a charge of +1 the shifted energy still lies about 0.15 eV above our DFT code's."}, "values": {"host_band_gap_in_HSE06_eV": 5.68, "stable_charges": [1, 0, -1, -2, -3], "transition_levels": [{"charges": "+1/0", "above_valence_band_eV": 1.09, "below_conduction_band_eV": 4.59}, {"charges": "0/-1", "above_valence_band_eV": 1.12, "below_conduction_band_eV": 4.57}, {"charges": "-1/-2", "above_valence_band_eV": 2.21, "below_conduction_band_eV": 3.47}, {"charges": "-2/-3", "above_valence_band_eV": 3.04, "below_conduction_band_eV": 2.65}], "formation_energy_with_fermi_level_at_valence_band_top_eV": {"+1": 3.19, "0": 4.28, "-1": 5.39, "-2": 7.6, "-3": 10.64}, "formation_energy_with_fermi_level_in_mid_gap_eV": 1.92, "growth_for_these_energies": {"favours_the_defect": "most", "chemical_potentials_from_elements_at_0_K_eV": {"Ag": 0.0, "Hf": -9.21}, "in_equilibrium_with": ["elemental Ag", "O₂ gas at 1000 K and 1 bar"]}, "unpaired_electrons": {"+1": 0, "0": 1, "-1": 0, "-2": 1, "-3": 0}, "capture_of_a_carrier": {"charge_before": -3, "captures": "hole", "zero_phonon_line_eV": 3.04, "relaxation_energy_eV": 0.92, "mean_phonon_energy_meV": 53, "huang_rhys_factor": null, "classical_barrier_to_nonradiative_capture_eV": 1.21, "emission_peak_if_radiative_eV": 2.11, "emission_width_at_300_K_eV": 0.59}, "further_charges_may_be_stable": true}, "bader_charges": {"method": "Bader's partition of r²SCAN's density in our DFT code, on VASP's structures and spins, in units of e. They are usually much smaller than formal charges.", "by_the_cell's_charge": {"+1": {"guest": 1.23, "atom_that_it_replaces": 2.73, "nearest_neighbours": [{"element": "O", "count": 4, "mean_charge": -1.04, "in_the_perfect_crystal": -1.36}]}, "0": {"guest": 1.39, "atom_that_it_replaces": 2.73, "nearest_neighbours": [{"element": "O", "count": 6, "mean_charge": -1.17, "in_the_perfect_crystal": -1.36}]}, "−1": {"guest": 1.24, "atom_that_it_replaces": 2.73, "nearest_neighbours": [{"element": "O", "count": 4, "mean_charge": -1.19, "in_the_perfect_crystal": -1.36}]}, "−2": {"guest": 1.04, "atom_that_it_replaces": 2.73, "nearest_neighbours": [{"element": "O", "count": 4, "mean_charge": -1.27, "in_the_perfect_crystal": -1.36}]}, "−3": {"guest": 0.69, "atom_that_it_replaces": 2.73, "nearest_neighbours": [{"element": "O", "count": 7, "mean_charge": -1.33, "in_the_perfect_crystal": -1.37}]}}}, "second_code": {"method": "Our DFT code repeated the stable states in r²SCAN as single points on VASP's structures and spins, with its own PAW files and its own energies of the elements. It then searched each for a lower electronic state, with the spin free and the atoms held. The structures, the band edges, any change in a larger supercell and any hydrogen-like estimate are taken from the first calculation, so those aren't checked.", "levels_above_valence_band": {"(+1/0)": {"VASP_eV": 1.09, "dft_eV": 1.16, "difference_as_percent_of_the_gap": 1.1}, "(0/−1)": {"VASP_eV": 1.12, "dft_eV": 1.15, "difference_as_percent_of_the_gap": 0.6}, "(−1/−2)": {"VASP_eV": 2.21, "dft_eV": 2.26, "difference_as_percent_of_the_gap": 0.9}, "(−2/−3)": {"VASP_eV": 3.04, "dft_eV": 3.08, "difference_as_percent_of_the_gap": 0.7}}, "formation_energy_from_the_elements_in_mid_gap": {"VASP_eV": 11.25, "dft_eV": 11.13, "difference_as_percent": -1.1}, "search_by_charge": {"+1": "It found no state more than 0.05 eV lower.", "0": "It found no state more than 0.05 eV lower.", "−1": "It found no state more than 0.05 eV lower.", "−2": "It found no state more than 0.05 eV lower.", "−3": "It found no state more than 0.05 eV lower."}}, "g0w0": {"method": "Our DFT code ran G₀W₀ from r²SCAN, without spin–orbit coupling, on the host's own cell, with a k-mesh of 3×3×3, and on the defect's closed shells, with the supercell's 72 sites and one k-point. A closed shell's quasiparticle gives the level with the atoms held, and our own code corrects that for the cell's size, taking its charge as a point. VASP's energy of the relaxation that follows is added where an electron leaves, and subtracted where one arrives. A level that takes several electrons at once is the mean of its steps. These levels weren't converged in the cell's size or checked against measurements, and a d or f level can depend strongly on the functional from which G₀W₀ starts.", "host's_gap_eV": 6.11, "levels": {"(+1/0)": {"r²SCAN's_level_as_percent_of_HSE06's_gap": 19, "G₀W₀'s_level_above_its_valence_band_eV": 0.98, "as_percent_of_its_gap": 16, "steps": [{"from_charge": 1, "to_charge": 0, "G₀W₀'s_level_with_the_atoms_held_eV": 2.71, "r²SCAN's_relaxation_energy_eV": 1.66, "change_in_a_larger_supercell_eV": -0.07}]}, "(0/−1)": {"r²SCAN's_level_as_percent_of_HSE06's_gap": 20, "no_value_in_G₀W₀": "Some of the charge went to a band."}, "(−1/−2)": {"r²SCAN's_level_as_percent_of_HSE06's_gap": 39, "G₀W₀'s_level_above_its_valence_band_eV": 2.13, "as_percent_of_its_gap": 35, "steps": [{"from_charge": -1, "to_charge": -2, "G₀W₀'s_level_with_the_atoms_held_eV": 3.25, "r²SCAN's_relaxation_energy_eV": 1.09, "change_in_a_larger_supercell_eV": -0.03}]}, "(−2/−3)": {"r²SCAN's_level_as_percent_of_HSE06's_gap": 53, "G₀W₀'s_level_above_its_valence_band_eV": 3.04, "as_percent_of_its_gap": 50, "steps": [{"from_charge": -3, "to_charge": -2, "G₀W₀'s_level_with_the_atoms_held_eV": 2.15, "r²SCAN's_relaxation_energy_eV": 0.93, "change_in_a_larger_supercell_eV": -0.03}]}}}}, "HSE06": {"method": {"name": "HSE06 supercell at one k-point, with the atoms relaxed from where r²SCAN left them after a search in PBEsol, and also from where the other hybrid did, and corrected for its size, with r²SCAN's changes of energy in a larger supercell of 144 atoms", "program": "Our DFT code, after the semilocal runs in VASP 6.6.1, with our own scripts for the search, the relaxations and the size correction", "known_error": "As it's run here, against 33 measured levels of 4d and 5d metals on a site (21 in Si or Ge), this method was 0.12 eV off on average, or 10% of the gap (32% at worst), and mostly too high, where guessing mid-gap is 26% off. Any that it didn't find in the gap (6) count as at its edge. That passed our mark. The tests of the method as it's run here weren't blind: the calculation, and our rules for which values count, were refined after results on those cases had been seen, though nothing was fitted to them."}, "values": {"host_band_gap_eV": 5.72, "stable_charges": [1, -1, -2, -3], "transition_levels": [{"charges": "+1/-1", "above_valence_band_eV": 1.29, "below_conduction_band_eV": 4.43}, {"charges": "-1/-2", "above_valence_band_eV": 2.1, "below_conduction_band_eV": 3.62}, {"charges": "-2/-3", "above_valence_band_eV": 2.94, "below_conduction_band_eV": 2.79}], "capture_of_a_carrier": {"charge_before": -3, "captures": "hole", "zero_phonon_line_eV": 2.94, "relaxation_energy_eV": 1.12, "mean_phonon_energy_meV": 59, "huang_rhys_factor": 19.1, "classical_barrier_to_nonradiative_capture_eV": 0.74, "emission_peak_if_radiative_eV": 1.82, "emission_width_at_300_K_eV": 0.67}, "further_charges_may_be_stable": true}}, "DD-RSH-CAM": {"method": {"name": "DD-RSH-CAM supercell at one k-point, with the atoms relaxed from where r²SCAN left them after a search in PBEsol, and also from where the other hybrid did, and corrected for its size, with r²SCAN's changes of energy in a larger supercell of 144 atoms", "program": "Our DFT code, after the semilocal runs in VASP 6.6.1, with our own scripts for the search, the relaxations and the size correction", "known_error": "As it's run here, against 31 measured levels of 4d and 5d metals on a site (21 in Si or Ge), this method was 0.17 eV off on average, or 13% of the gap (32% at worst), and mostly too high, where guessing mid-gap is 25% off. Any that it didn't find in the gap (6) count as at its edge. That passed our mark. It gave no value for 2 more. The tests of the method as it's run here weren't blind: the calculation, and our rules for which values count, were refined after results on those cases had been seen, though nothing was fitted to them."}, "values": {"host_band_gap_eV": 6.84, "stable_charges": [1, -1, -2, -3], "transition_levels": [{"charges": "+1/-1", "above_valence_band_eV": 2.04, "below_conduction_band_eV": 4.81}, {"charges": "-1/-2", "above_valence_band_eV": 2.44, "below_conduction_band_eV": 4.4}, {"charges": "-2/-3", "above_valence_band_eV": 3.47, "below_conduction_band_eV": 3.37}], "further_charges_may_be_stable": true}}}, "formation_energy_from_the_elements_in_mid_gap": {"about": "The guest comes from its element at 0 K, and any atom that it replaces returns to its own, so no compound limits their chemical potentials. The Fermi level is in the middle of HSE06's gap, and each method has its own lowest charge there. The elements have r²SCAN's structures and magnetic orders in each method, but for weak moments and moves worth under 0.05 eV, and any change that r²SCAN found in a larger supercell is added in each. Unless it's noted otherwise, the r²SCAN and rev-vdW-DF2 values are VASP's, shifted by our DFT code's difference from it on single points in r²SCAN. The HSE06 value comes from the same code and supercells as its levels, with no dispersion forces. The rev-vdW-DF2 value comes from single points in VASP on r²SCAN's structures and spins, at each charge within 0.5 eV of the lowest in r²SCAN. HSE06's and rev-vdW-DF2's formation energies haven't been checked against measurements. HSE06's value rests on elemental Hf, and a hybrid is poorly suited to a metal with partly filled d bands.", "r²SCAN": {"program": "VASP, shifted towards our DFT code", "charge": -2, "energy_eV": 11.13}, "HSE06": {"program": "our DFT code", "charge": -2, "energy_eV": 11.4, "by_charge_with_fermi_level_at_valence_band_top_eV": {"+1": 12.44, "−1": 15.02, "−2": 17.13, "−3": 20.07}}, "rev-vdW-DF2": {"program": "VASP, shifted towards our DFT code", "charge": -2, "energy_eV": 10.72}, "agreement": {"on_the_sign": "they agree", "spread_eV": 0.68, "spread_as_percent_of_the_mean_size": 6}}, "explaining_quantities": {"about": "These are for the first supercell, and the charges that came out stable, except those whose energy is only an estimate. Each functional relaxes from the last one's structure, and stops once it's predicted to gain under 8 meV more (16 in r²SCAN, after its first step), so distances may be a few hundredths of an Å off its own minimum, or still the last one's. One k-point can split bonds that should be equal, by as much as 6% for a soft centre in a narrow gap, and so a splitting of that size doesn't show a real distortion. A guest's move off its site may be false too. Orbitals are Kohn–Sham ones at the supercell's one k-point, which misses the band edges, and count from that functional's own valence-band top with no correction for the cell's charge, so they aren't transition levels. The nearest atoms needn't all be bonded.", "host_band_edges_on_r²SCAN's_structure_with_the_mean_potentials_aligned": {"r²SCAN": {"valence_band_top_eV": 0.0, "conduction_band_bottom_eV": 4.55}, "HSE06": {"valence_band_top_eV": -0.7, "conduction_band_bottom_eV": 4.98}}, "host_static_permittivity_in_r²SCAN_principal_values": [14.6, 18.2, 20.1], "r²SCAN": {"moments_and_shares": "within VASP's atomic spheres", "nearest_atoms_of_the_replaced_atom_Å": {"O": [2.04, 2.05, 2.13, 2.14, 2.16, 2.24, 2.25]}, "by_charge": {"+1": {"nearest_atoms_Å": {"O": [1.98, 1.98, 1.99, 2.05, 2.65, 2.83, 2.91]}, "guest_off_its_site_Å": 0.63, "largest_move_of_a_host_atom_Å": 1.06, "the_cell's_moment_μB": 0, "highest_filled_orbital": {"eV": -0.04, "percent_on_the_guest": 3}, "lowest_empty_orbital": {"eV": 1.46, "percent_on_the_guest": 42}}, "0": {"no_atom_moved_in_this_functional": true, "nearest_atoms_Å": {"O": [1.99, 2.03, 2.15, 2.17, 2.2, 2.24, 2.77]}, "guest_off_its_site_Å": 0.26, "largest_move_of_a_host_atom_Å": 0.26, "the_cell's_moment_μB": 1, "moment_on_the_guest_μB": 0.31, "highest_filled_orbital": {"eV": 0.09, "percent_on_the_guest": 29}, "lowest_empty_orbital": {"eV": 0.73, "percent_on_the_guest": 36}}, "-1": {"no_atom_moved_in_this_functional": true, "nearest_atoms_Å": {"O": [1.96, 1.98, 2.0, 2.05, 2.86, 2.95, 2.98]}, "guest_off_its_site_Å": 0.73, "largest_move_of_a_host_atom_Å": 0.23, "the_cell's_moment_μB": 0, "highest_filled_orbital": {"eV": 0.01, "percent_on_the_guest": 2}, "lowest_empty_orbital": {"eV": 1.57, "percent_on_the_guest": 42}}, "-2": {"no_atom_moved_in_this_functional": true, "nearest_atoms_Å": {"O": [2.06, 2.08, 2.11, 2.25, 2.68, 2.71, 2.8]}, "guest_off_its_site_Å": 0.49, "largest_move_of_a_host_atom_Å": 0.23, "the_cell's_moment_μB": 1, "moment_on_the_guest_μB": 0.47, "highest_filled_orbital": {"eV": 1.03, "percent_on_the_guest": 42}, "lowest_empty_orbital": {"eV": 2.05, "percent_on_the_guest": 52}}, "-3": {"no_atom_moved_in_this_functional": true, "nearest_atoms_Å": {"O": [2.24, 2.26, 2.3, 2.44, 2.46, 2.49, 2.5]}, "guest_off_its_site_Å": 0.09, "largest_move_of_a_host_atom_Å": 0.3, "the_cell's_moment_μB": 0, "highest_filled_orbital": {"eV": 2.01, "percent_on_the_guest": 67}, "lowest_empty_orbital": {"eV": 4.87, "percent_on_the_guest": 0}}}}, "HSE06": {"moments_and_shares": "Hirshfeld's and Voronoi's, in our DFT code", "nearest_atoms_of_the_replaced_atom_Å": {"O": [2.04, 2.05, 2.13, 2.14, 2.16, 2.24, 2.25]}, "by_charge": {"+1": {"nearest_atoms_Å": {"O": [1.95, 1.95, 1.96, 2.01, 2.62, 2.83, 2.91]}, "guest_off_its_site_Å": 0.64, "largest_move_of_a_host_atom_Å": 1.04, "the_cell's_moment_μB": 0, "highest_filled_orbital": {"eV": -0.02, "percent_on_the_guest": 2}, "lowest_empty_orbital": {"eV": 2.82, "percent_on_the_guest": 39}}, "-1": {"nearest_atoms_Å": {"O": [1.94, 1.96, 1.98, 2.02, 2.84, 2.93, 2.96]}, "guest_off_its_site_Å": 0.71, "largest_move_of_a_host_atom_Å": 0.23, "the_cell's_moment_μB": 0, "highest_filled_orbital": {"eV": 0.02, "percent_on_the_guest": 1}, "lowest_empty_orbital": {"eV": 2.85, "percent_on_the_guest": 40}}, "-2": {"nearest_atoms_Å": {"O": [2.05, 2.06, 2.11, 2.23, 2.66, 2.7, 2.78]}, "guest_off_its_site_Å": 0.48, "largest_move_of_a_host_atom_Å": 0.22, "the_cell's_moment_μB": 1, "moment_on_the_guest_μB": 0.52, "highest_filled_orbital": {"eV": 0.9, "percent_on_the_guest": 32}, "lowest_empty_orbital": {"eV": 3.34, "percent_on_the_guest": 51}}, "-3": {"nearest_atoms_Å": {"O": [2.24, 2.26, 2.3, 2.43, 2.47, 2.49, 2.49]}, "guest_off_its_site_Å": 0.09, "largest_move_of_a_host_atom_Å": 0.29, "the_cell's_moment_μB": 0, "highest_filled_orbital": {"eV": 1.78, "percent_on_the_guest": 57}, "lowest_empty_orbital": {"eV": 6.04, "percent_on_the_guest": 0}}}}, "DD-RSH-CAM": {"moments_and_shares": "Hirshfeld's and Voronoi's, in our DFT code", "nearest_atoms_of_the_replaced_atom_Å": {"O": [2.05, 2.05, 2.13, 2.14, 2.15, 2.24, 2.25]}, "by_charge": {"+1": {"nearest_atoms_Å": {"O": [1.94, 1.94, 1.95, 2.01, 2.61, 2.85, 2.92]}, "guest_off_its_site_Å": 0.64, "largest_move_of_a_host_atom_Å": 1.03, "the_cell's_moment_μB": 0, "highest_filled_orbital": {"eV": -0.03, "percent_on_the_guest": 1}, "lowest_empty_orbital": {"eV": 3.95, "percent_on_the_guest": 40}}, "-1": {"nearest_atoms_Å": {"O": [1.92, 1.95, 1.98, 2.0, 2.86, 2.96, 2.98]}, "guest_off_its_site_Å": 0.74, "largest_move_of_a_host_atom_Å": 0.23, "the_cell's_moment_μB": 0, "highest_filled_orbital": {"eV": 0.03, "percent_on_the_guest": 1}, "lowest_empty_orbital": {"eV": 4.06, "percent_on_the_guest": 41}}, "-2": {"nearest_atoms_Å": {"O": [2.05, 2.06, 2.12, 2.23, 2.65, 2.71, 2.78]}, "guest_off_its_site_Å": 0.47, "largest_move_of_a_host_atom_Å": 0.23, "the_cell's_moment_μB": 1, "moment_on_the_guest_μB": 0.56, "highest_filled_orbital": {"eV": 0.58, "percent_on_the_guest": 25}, "lowest_empty_orbital": {"eV": 4.67, "percent_on_the_guest": 55}}, "-3": {"nearest_atoms_Å": {"O": [2.25, 2.26, 2.31, 2.45, 2.47, 2.49, 2.5]}, "guest_off_its_site_Å": 0.1, "largest_move_of_a_host_atom_Å": 0.29, "the_cell's_moment_μB": 0, "highest_filled_orbital": {"eV": 1.52, "percent_on_the_guest": 51}, "lowest_empty_orbital": {"eV": 7.15, "percent_on_the_guest": 0}}}}}, "structure": {"host": {"relaxed_in": "r²SCAN", "relaxed_by": "our DFT code", "cell": {"a": 5.113, "b": 5.182, "c": 5.295, "beta": 99.47}, "sites": [["Hf", "4e", 0.2237, 0.0419, 0.2917], ["O", "4e", 0.052, 0.7423, 0.5215], ["O", "4e", 0.4299, 0.1661, 0.6561]], "starting_structure": "a measured one from the Crystallography Open Database"}, "defect_in_r²SCAN": {"supercell_vectors_Å": [[5.978, -5.182, -5.23], [5.978, 5.182, -5.23], [3.385, 0.0, 10.441]], "the_16_nearest_atoms_from_the_guest_by_charge_Å": {"+1": [["O", 0.76, 1.59, 0.89], ["O", -0.95, -1.47, -0.92], ["O", 1.52, -0.98, 0.84], ["O", -1.28, 1.15, -1.11], ["O", 0.76, 1.13, 2.27], ["O", -1.49, -1.56, 1.83], ["O", -1.98, 1.28, 1.7], ["O", 1.29, 0.74, -2.71], ["O", 1.87, -1.86, -1.78], ["Hf", 0.09, 2.35, -2.21], ["Hf", -2.06, -0.37, -2.53], ["Hf", -2.49, -2.5, 0.19], ["Hf", 2.28, -0.37, 2.73], ["Hf", -2.46, 2.65, 0.19], ["Hf", 0.17, -2.98, -2.08], ["Hf", 2.61, -2.55, 0.11]], "0": [["O", 1.76, -0.93, 0.07], ["O", 0.69, 0.79, 1.73], ["O", -1.64, 1.18, 0.74], ["O", -0.77, -1.27, -1.59], ["O", 1.04, 1.68, -0.95], ["O", -1.25, -1.53, 1.05], ["O", -1.36, 1.32, -2.03], ["Hf", 2.43, -0.32, 2.0], ["Hf", -0.54, 2.31, 2.38], ["Hf", -2.77, -0.34, 1.97], ["Hf", -2.31, -2.45, -0.64], ["O", 1.19, -1.81, 2.67], ["Hf", -2.28, 2.68, -0.69], ["Hf", 0.31, 2.25, -2.83], ["O", -3.52, -0.98, 0.09], ["O", 3.46, 1.24, 0.76]], "-1": [["O", 0.86, 1.77, -0.01], ["O", 1.53, -0.93, 0.85], ["O", -1.01, -1.53, -0.79], ["O", -1.41, 1.08, -1.02], ["O", 0.44, 0.71, 2.73], ["O", -1.53, -1.64, 1.92], ["O", -2.05, 1.28, 1.74], ["Hf", 0.17, 2.28, -1.98], ["O", 1.31, 0.7, -2.65], ["O", 1.85, -1.9, -1.7], ["Hf", -2.12, -0.41, -2.42], ["Hf", 2.08, -0.33, 2.82], ["Hf", 0.14, -3.01, -1.97], ["Hf", -2.53, -2.55, 0.27], ["Hf", -2.5, 2.62, 0.27], ["Hf", 2.62, -2.55, 0.19]], "-2": [["O", 1.66, -0.99, 0.72], ["O", 0.97, 1.82, -0.27], ["O", -0.96, -1.53, -1.1], ["O", -1.42, 1.18, -1.29], ["O", 0.55, 0.75, 2.51], ["O", -1.41, -1.6, 1.68], ["O", -1.95, 1.31, 1.52], ["Hf", 0.26, 2.27, -2.17], ["O", 1.41, 0.73, -2.89], ["O", 1.95, -1.87, -1.92], ["Hf", -2.0, -0.36, -2.63], ["Hf", 2.19, -0.32, 2.59], ["Hf", -2.43, -2.5, 0.01], ["Hf", -2.39, 2.63, 0.02], ["Hf", 0.22, -2.95, -2.19], ["O", 0.95, -3.56, -0.28]], "-3": [["O", 1.21, 1.75, -0.7], ["O", 1.95, -1.08, 0.38], ["O", -0.72, -1.55, -1.54], ["O", -1.21, -1.65, 1.32], ["O", 0.81, 0.74, 2.21], ["O", -1.76, 1.31, 1.18], ["O", -1.26, 1.24, -1.77], ["Hf", 2.44, -0.37, 2.19], ["Hf", -2.18, -2.5, -0.4], ["Hf", -2.13, 2.59, -0.38], ["Hf", 0.49, 2.2, -2.53], ["Hf", -2.59, -0.35, 2.2], ["Hf", -0.41, 2.19, 2.66], ["Hf", -1.75, -0.36, -3.01], ["O", -3.38, -0.99, 0.29], ["O", 2.2, -1.91, -2.32]]}}}, "notes": {"on all the methods": ["Charges from +1 to −3 were calculated, in a supercell of 72 atoms whose images lie 9.5 Å apart. There, at one mean-value k-point, away from Γ, VASP relaxed 124 defect structures with PBEsol, and then, with r²SCAN, the best at each charge that the defect held. A relaxation stops, often at its first step in the second functional, once it is predicted to gain under 4 meV more in the first or 8 meV in the second (16 after its first step), and that gain is counted. One that runs out of steps may have up to 50 meV left. The size correction (after Kumagai and Oba) uses a static permittivity of 15 to 20 by axis. Of the structures in PBEsol, 44 began from random distortions, at charges of +1, 0, −1, −2 and −3, and three of these came to no usable end. Where PBEsol left other forms near the best there, the lowest few were relaxed in r²SCAN too. Next, nine in PBEsol began from the best structure of a nearby charge. Last, at +1, 16 in PBEsol began with two of the host's O atoms joined, which led to a lower state at a charge of +1. That stage, with its finds carried to nearby charges, lowered the first supercell's own state by 0.29 eV at +1.", "The search didn't go past a charge of +1, at which two O are bonded to each other. Such a state can often take a further hole, so a higher charge may be stable.", "Only the nearest neighbours are listed, so longer bonds may be left out.", "Every value leaves out spin–orbit coupling, which in r²SCAN hardly changes the host's gap.", "The host was relaxed with its symmetry kept. On a coarser k-mesh that both codes took, VASP's gap with the supercell's PAW files differs from our DFT code's in HSE06 by −0.087 eV (−1.5%), and in DD-RSH-CAM by −0.165 eV (−2.4%). The conduction-band bottom is set by our DFT code's gap, so depths below it from VASP's cells would change by as much against VASP's own.", "DD-RSH-CAM's share of exact exchange comes from the electronic permittivity in r²SCAN, and wasn't made self-consistent. Fitted to the screening in the random-phase approximation on r²SCAN's bands, its inverse range is 1.51 Å⁻¹.", "The search can still miss a lower structure. In 91 settled defects of a random sample, twelve further random starting structures at each charge that they held lowered the least energy at some Fermi level by over 0.1 eV in 11, in r²SCAN's first supercell. The median of those falls was 0.4 eV (17% of the gap), and the largest 1.9 eV. Counting unstable charges too, 27 of 424 states fell by over 0.1 eV. This record's values include no such further random structures.", "At a charge of +1, the search's last stage replaced its earlier state, for a gain of under 0.5 eV. That earlier state could still be the lower in a larger supercell or a hybrid.", "To scale any error here, 0.1 eV is 1.8% of this crystal's gap in HSE06. The tests and other runs of ours that the methods' notes cite mostly used earlier builds of the programs."], "on r²SCAN": ["Aligned by the mean electrostatic potential, HSE06's valence-band top lies 0.70 eV below r²SCAN's, and its conduction-band bottom 0.43 eV above r²SCAN's, whose gap is 4.55 eV with the supercell's settings. Unless it is said below, a deep level stays put while those edges move, so its depth changes by that edge's shift.", "With r²SCAN, VASP also relaxed the states that are stable or nearly so in a larger supercell, of 144 atoms whose images lie 12.4 Å apart, and corrected them likewise. That changed their energies by +0.12 eV at +1, +0.05 eV at 0, +0.03 eV at −1, 0.00 eV at −2 and −0.03 eV at −3. The results include those changes, while the structures and the relaxation that follows a capture are the first cell's. Any other charge takes the change of the nearest one that was repeated.", "At a charge of −2, with one unpaired electron and 49% of the atoms' spin on one Ag, it has 4 O at 2.06 to 2.25 Å, where Hf had 7 O at 2.04 to 2.25 Å (of which 3 O are now 2.68 to 2.80 Å away), and lies 0.5 Å off the site. At a charge of −1, it has 4 O at 1.96 to 2.05 Å, where Hf had 7 O at 2.04 to 2.25 Å (of which 3 O are now 2.86 to 2.98 Å away), and lies 0.7 Å off the site. At a charge of +1, it has 4 O at 1.98 to 2.05 Å, where Hf had 7 O at 2.04 to 2.25 Å (of which 3 O are now 2.65 to 2.91 Å away), and lies 0.6 Å off the site, and one O atom has moved 1.1 Å off its site, and two O have formed a bond of 1.46 Å.", "At a charge of −3 the defect can capture a hole from the valence-band top, which frees 3.04 eV. The atoms then move, by 5.1 amu^½ Å in mass-weighted distance, and give 0.92 eV to phonons, so the emission peaks at 2.11 eV. Of that relaxation, 0.34 eV is the correction for the cell's size, mostly for the ions' polarisation beyond it. The motion and its forces are only those within the cell. By the forces that set off that motion, the phonons' mean energy is 53 meV. That makes the band 0.52 eV wide at half its height in the cold, and 0.59 eV at 300 K. The two states' parabolas cross 1.2 eV up, which is the classical barrier to capture without light. Any error in HSE06's gap passes into these energies. Stiff modes rule the phonons' mean energy, and far softer ones the atoms' motion, so that Huang–Rhys factor can't be trusted. This isn't the light of a transition within Ag's own d or f shells, which wasn't calculated. The hole is taken from its band's edge, though by this method it first traps itself in this crystal, by 0.40 eV, which would lower the zero-phonon line by as much. In our tests of an earlier version of this method in GaN, emission peaks were 0.15 to 0.9 eV too low, or 4 to 26% of its gap.", "Where Ag has a partly filled d or f shell, its levels are less sure, since r²SCAN misplaces such a shell.", "O₂ is taken as no richer than at 1000 K and 1 bar, and all else is at 0 K. With the Fermi level less than 2.14 eV below the conduction-band bottom its energy is below zero, so it would form until it had pushed the Fermi level back.", "The charge 0 is stable by only 0.01 eV, which is within this method's error, so it may not be stable at all. HSE06 often makes so wide a gap too narrow, by a few tenths of an eV or, in the widest, by over 2 eV, so levels may lie further from one edge or both than is given, and one just inside the true gap may be missed. The edges' error also passes into the formation energies of charged states, and of those with a shallow or localised carrier.", "The chemical potentials rest on energies at 0 K in r²SCAN, by our DFT code, of the elements, the host and any competing phases, each relaxed within its symmetry and searched for lower magnetic states in small cells. Those phases were picked from lists of known and predicted crystals by earlier calculations and learned potentials' estimates, so one may have been missed. Unmeasured cells that seem to be only the host with a little of the guest weren't counted."], "on HSE06": ["Our DFT code then relaxed the perfect cell and seven of the defect's structures in HSE06, on the same lattice. The perfect cell's atoms hardly moved. The valence-band top and the gap of 5.72 eV are HSE06's by our DFT code for the crystal's own cell, whose atoms were relaxed likewise, but on a k-mesh and with its symmetry kept. That widened the gap by 0.04 eV.", "At each structure's end our DFT code searched for a lower electronic state, with the net spin free. The atoms were held in that search, so it can miss a state that is lower only once they have moved. For the states that count it found none more than 0.03 eV lower.", "At a charge of 0 the defect was also relaxed from the structure and spin that it has in DD-RSH-CAM, which gave no clearly lower state that it holds tightly.", "With r²SCAN, VASP also relaxed the states that are stable or nearly so in a larger supercell, of 144 atoms whose images lie 12.4 Å apart, and corrected them likewise. That changed their energies by +0.12 eV at +1, +0.05 eV at 0, +0.03 eV at −1, 0.00 eV at −2 and −0.03 eV at −3. HSE06 wasn't run in that cell, and its energies at those charges are given the same changes. Any other charge takes the change of the nearest one that was repeated.", "As the Fermi level rises through the gap, the defect's charge goes from +1 to −1, then −2, then −3. (+1/−1) lies 1.29 eV above the valence-band top and 4.43 eV below the conduction-band bottom. It takes more than one electron at once (negative U), and there the charge 0 lies 0.44 eV higher. (−1/−2) lies 2.10 eV above the valence-band top and 3.62 eV below the conduction-band bottom. (−2/−3) lies 2.94 eV above the valence-band top and 2.79 eV below the conduction-band bottom.", "Counting from the valence-band top, the study from r²SCAN's energies, in HSE06's gap of 5.68 eV on r²SCAN's structure, has (+1/0) at 1.09 eV; (0/−1) at 1.12 eV; (−1/−2) at 2.21 eV; (−2/−3) at 3.04 eV.", "The defect's own relaxation in HSE06 gained 0.06 eV at +1, 0.06 eV at 0, 0.03 eV at −1, 0.01 eV at −2 and 0.01 eV at −3.", "At a charge of −3 the defect can capture a hole from the valence-band top, which frees 2.94 eV. The atoms then move, by 4.9 amu^½ Å in mass-weighted distance, and give 1.12 eV to phonons, so the emission peaks at 1.82 eV. Of that relaxation, 0.32 eV is the correction for the cell's size, mostly for the ions' polarisation beyond it. The motion and its forces are only those within the cell. By the forces that set off that motion, the phonons' mean energy is 59 meV, and so the Huang–Rhys factor is 19. That makes the band 0.60 eV wide at half its height in the cold, and 0.67 eV at 300 K. The two states' parabolas cross 0.74 eV up, which is the classical barrier to capture without light. Any error in HSE06's gap passes into these energies. Stiff modes rule the phonons' mean energy, so the Huang–Rhys factor is a lower bound. This isn't the light of a transition within Ag's own d or f shells, which wasn't calculated. This hybrid's light, as it's calculated here, wasn't checked against measurement.", "Where Ag has a partly filled d or f shell, its levels are less sure, since its starting structures and spins come from semilocal functionals, and a hybrid too can misplace such a shell.", "HSE06 often makes so wide a gap too narrow, by a few tenths of an eV or, in the widest, by over 2 eV, so levels may lie further from one edge or both than is given, and one just inside the true gap may be missed."], "on DD-RSH-CAM": ["Our DFT code then relaxed the perfect cell and seven of the defect's structures in DD-RSH-CAM, on the same lattice. The perfect cell's atoms moved by up to 0.02 Å, which gained 0.04 eV, and the defect's structures were given the same moves beforehand. The valence-band top and the gap of 6.84 eV are DD-RSH-CAM's by our DFT code for the crystal's own cell, whose atoms were relaxed likewise, but on a k-mesh and with its symmetry kept. That widened the gap by 0.09 eV. DD-RSH-CAM's share of exact exchange falls from 100% at short range to 22% at long range, which is the inverse of the crystal's electronic permittivity, and is half way between at 0.3 Å. Where a band edge is made of d levels whose shell isn't full, DD-RSH-CAM's gap can be far too wide: by 1 to 3 eV in the monoxides from MnO to NiO (Liu et al., 2020, J. Phys.: Condens. Matter 32, 015502). In our tests it is 0.7 eV too wide in TiO₂, whose shell is empty, and in LiCoO₂, whose cobalt has no moment, it is 6.5 eV where HSE06 gives 4.2.", "At each structure's end our DFT code searched for a lower electronic state, with the net spin free. The atoms were held in that search, so it can miss a state that is lower only once they have moved. For the states that count it found none more than 0.03 eV lower.", "At a charge of 0 the defect was also relaxed from the structure and spin that it has in HSE06, which gave no clearly lower state that it holds tightly.", "With r²SCAN, VASP also relaxed the states that are stable or nearly so in a larger supercell, of 144 atoms whose images lie 12.4 Å apart, and corrected them likewise. That changed their energies by +0.12 eV at +1, +0.05 eV at 0, +0.03 eV at −1, 0.00 eV at −2 and −0.03 eV at −3. DD-RSH-CAM wasn't run in that cell, and its energies at those charges are given the same changes. Any other charge takes the change of the nearest one that was repeated.", "As the Fermi level rises through the gap, the defect's charge goes from +1 to −1, then −2, then −3. (+1/−1) lies 2.04 eV above the valence-band top and 4.81 eV below the conduction-band bottom.", "Counting from the valence-band top, the study from r²SCAN's energies, in HSE06's gap of 5.7 eV, has (+1/0) at 1.09 eV; (0/−1) at 1.12 eV; (−1/−2) at 2.21 eV; (−2/−3) at 3.04 eV.", "At a charge of −3, it has 7 O at 2.25 to 2.50 Å, where Hf had 7 O at 2.04 to 2.25 Å. At a charge of −2, with one unpaired electron and 55% of the atoms' spin on one Ag, it has 4 O at 2.05 to 2.23 Å, where Hf had 7 O at 2.04 to 2.25 Å (of which 3 O are now 2.65 to 2.78 Å away), and lies 0.5 Å off the site. At a charge of −1, it has 4 O at 1.92 to 2.00 Å, where Hf had 7 O at 2.04 to 2.25 Å (of which 3 O are now 2.86 to 2.98 Å away), and lies 0.7 Å off the site. At a charge of +1, it has 4 O at 1.94 to 2.01 Å, where Hf had 7 O at 2.04 to 2.25 Å (of which 3 O are now 2.61 to 2.92 Å away), and lies 0.6 Å off the site, and one O atom has moved 1.0 Å off its site, and two O have formed a bond of 1.41 Å.", "The defect's own relaxation in DD-RSH-CAM gained 0.12 eV at +1, 0.28 eV at 0, 0.06 eV at −1, 0.02 eV at −2 and 0.01 eV at −3.", "Of that relaxation, 0.33 eV is the correction for the cell's size, mostly for the ions' polarisation beyond it. The motion and its forces are only those within the cell. By the forces that set off that motion, the phonons' mean energy is 61 meV, and so the Huang–Rhys factor is 20. That makes the band 0.65 eV wide at half its height in the cold, and 0.71 eV at 300 K. The two states' parabolas cross 1.0 eV up, which is the classical barrier to capture without light. Any error in DD-RSH-CAM's gap passes into these energies. Stiff modes rule the phonons' mean energy, so the Huang–Rhys factor is a lower bound. This isn't the light of a transition within Ag's own d or f shells, which wasn't calculated. This hybrid's light, as it's calculated here, wasn't checked against measurement.", "Where Ag has a partly filled d or f shell, its levels are less sure, since its starting structures and spins come from semilocal functionals, and a hybrid too can misplace such a shell."]}, "run_times": ["HSE06 single point, with a search for lower states, in our DFT code (72 atoms): 380 s on 8 vCPUs (AMD EPYC).", "HSE06 relaxation, with a search for lower states, in our DFT code, 2 runs (72 atoms): 234 to 1,305 s each on 8 vCPUs (AMD EPYC, Intel Xeon).", "HSE06 band edges of the host in our DFT code (12 atoms): 18 s on 16 vCPUs (AMD EPYC).", "HSE06 relaxation of the host's own cell in our DFT code (12 atoms): 77 s on 8 vCPUs (AMD EPYC).", "HSE06 band edges of the host in our DFT code (12 atoms): 34 s on 8 vCPUs (AMD EPYC).", "HSE06 relaxation, with a search for lower states, in our DFT code, 5 runs (72 atoms): 21 to 32 s each on one H200.", "HSE06 relaxation, with a search for lower states, in our DFT code (72 atoms): 36 s on one H100.", "DD-RSH-CAM single point, with a search for lower states, in our DFT code (72 atoms): 658 s on 8 vCPUs (AMD EPYC).", "DD-RSH-CAM relaxation, with a search for lower states, in our DFT code, 2 runs (72 atoms): 457 to 2,571 s each on 8 vCPUs (AMD EPYC, Intel Xeon).", "DD-RSH-CAM band edges of the host in our DFT code (12 atoms): 44 s on 16 vCPUs (AMD EPYC).", "DD-RSH-CAM relaxation of the host's own cell in our DFT code (12 atoms): 110 s on 8 vCPUs (AMD EPYC).", "DD-RSH-CAM band edges of the host in our DFT code (12 atoms): 155 s on 8 vCPUs (Intel Xeon).", "DD-RSH-CAM relaxation, with a search for lower states, in our DFT code, 4 runs (72 atoms): 33 to 93 s each on one H200.", "DD-RSH-CAM relaxation, with a search for lower states, in our DFT code, 2 runs (72 atoms): 51 to 75 s each on one H100.", "HSE06 single point, with a search for lower states, in our DFT code (72 atoms): 20 s on one H200.", "DD-RSH-CAM single point, with a search for lower states, in our DFT code (72 atoms): 33 s on one H200.", "HSE06 single point of a reference in our DFT code, 2 runs (1 to 2 atoms): 16 to 61 s each on 8 vCPUs (AMD EPYC).", "r²SCAN single point, with a search for lower states, in our DFT code, 6 runs (72 atoms): 54 to 153 s each on 8 vCPUs (AMD EPYC).", "r²SCAN single point of a reference in our DFT code, 2 runs (1 to 2 atoms): 4 to 7 s each on 8 vCPUs (AMD EPYC).", "G₀W₀ of the host in our DFT code (12 atoms): 7 s on 32 vCPUs (AMD EPYC).", "G₀W₀ of a doped supercell in our DFT code, 3 runs (72 atoms): 74 to 105 s each on 16 vCPUs (AMD EPYC)."]}